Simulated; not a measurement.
{"formula": "K3ZnH5", "space_group": "I4/mcm", "property": "Seebeck coefficient against doping and temperature", "of": {"carriers": "holes"}, "method": {"name": "Boltzmann equation at a constant relaxation time, on HSE06's bands with spin–orbit coupling, as our own script fitted them to its levels and r²SCAN's", "program": "The DFT code and BoltzTraP2 26.3.1", "known_error": "In our only tests with gaps over 1 eV in r²SCAN, on three oxides and TiCoSb, whose gaps reach 2.2 eV, it fell short of all 14 measured coefficients, typically by a third."}, "notes": ["BoltzTraP2 interpolated the bands from 106 k-points that symmetry leaves distinct, and misses further points near the edges by about 2 meV.", "Each mass is that of one parabolic band with as many holes and the same conductivity or Seebeck coefficient.", "The values without an axis are for grains of all orientations side by side.", "While one sign of carrier conducts, the coefficient depends on how the relaxation time changes with energy, and not on its length. The second set of values has scattering in proportion to the density of states, which in doped crystals missed measurements by more, nearly always falling short, and sometimes had the wrong sign.", "The highest power factor is sought among the dopings of 10¹⁷ to 10²¹ per cm³ that give the coefficient the carriers' own sign, and leave the Fermi level within 0.5 eV of the gap.", "Doping only moves the Fermi level in the static crystal's bands, which is crude at 10²¹ per cm³. Phonon drag and polarons are left out, and whether the crystal can be so doped or so heated isn't calculated.", "The remaining notes are on the crystal's structure and ground state.", "The gap in r²SCAN is typically 20 to 30% too narrow, by our tests."], "structure": {"cell": {"a": 7.462, "c": 11.124}, "sites": [["K", "4a", 0, 0, 0.25], ["K", "8h", 0.179, 0.679, 0], ["Zn", "4b", 0, 0.5, 0.25], ["H", "4c", 0, 0, 0], ["H", "16l", 0.125, 0.625, 0.3379]], "relaxed_in": "r²SCAN", "starting_structure": "a measured one, of the deuterated compound, from the Crystallography Open Database"}, "values": {"net_doping_per_cm3": [1e+18, 1e+19, 1e+20, 1e+21], "seebeck_coefficient_microvolt_per_K": {"300 K": [611, 414, 229, 102], "600 K": [722, 524, 329, 147], "900 K": [766, 568, 370, 177]}, "seebeck_coefficient_with_scattering_by_density_of_states_microvolt_per_K": {"300 K": [530, 333, 147, 17], "600 K": [639, 441, 246, 78], "900 K": [707, 509, 312, 133]}, "seebeck_coefficient_by_axis_microvolt_per_K": {"a": {"300 K": [590, 393, 204, 55], "600 K": [682, 484, 288, 104], "900 K": [736, 537, 340, 151]}, "c": {"300 K": [627, 430, 246, 122], "600 K": [741, 543, 347, 161], "900 K": [778, 580, 382, 185]}}, "conductivity_over_relaxation_time_1e18_per_ohm_m_s": {"300 K": [0.011, 0.11, 1.0, 7.7], "600 K": [0.0074, 0.073, 0.71, 5.9], "900 K": [0.0053, 0.053, 0.52, 4.6]}, "conductivity_over_relaxation_time_by_axis_1e18_per_ohm_m_s": {"a": {"300 K": [0.007, 0.069, 0.64, 3.4], "600 K": [0.0036, 0.035, 0.34, 2.2], "900 K": [0.0022, 0.022, 0.21, 1.6]}, "c": {"300 K": [0.019, 0.19, 1.9, 16], "600 K": [0.015, 0.15, 1.5, 13], "900 K": [0.012, 0.12, 1.2, 10]}}, "fermi_level_below_the_valence_band_top_eV": {"300 K": [-0.12, -0.06, 0.01, 0.11], "600 K": [-0.31, -0.19, -0.07, 0.07], "900 K": [-0.53, -0.35, -0.17, 0.03]}, "conductivity_mass_in_electron_masses": {"300 K": [2.6, 2.6, 2.7, 3.7], "600 K": [3.8, 3.8, 3.9, 4.8], "900 K": [5.3, 5.3, 5.4, 6.2]}, "seebeck_mass_in_electron_masses": {"300 K": [2.5, 2.5, 2.6, 3.7], "600 K": [2.9, 2.9, 3.0, 3.0], "900 K": [2.8, 2.8, 2.8, 2.6]}, "highest_power_factor_over_relaxation_time_1e10_W_per_m_K2_s": {"300 K": 8.1, "600 K": 13, "900 K": 14}, "doping_at_that_power_factor_per_cm3": {"300 K": 9e+20, "600 K": 7e+20, "900 K": 9e+20}, "seebeck_coefficient_at_that_power_factor_microvolt_per_K": {"300 K": 107, "600 K": 176, "900 K": 189}, "gap_of_these_bands_eV": 4.81}, "ground_state": {"method": "r²SCAN", "program": "dft", "energy_above_hull_meV_per_atom": 0, "magnetic_order": "none"}, "notes_on_the_results": {"notes": ["The bands are r²SCAN's, corrected by a fit to HSE06's own levels at 57 k-points. Near the edges the fit misses a point that is left out of it by about 7 meV, on average.", "The bands have a gap of 4.81 eV, against a gap of 4.18 eV in r²SCAN with spin–orbit coupling.", "Within 0.3 eV of their top, the valence bands have maxima at Γ (one valley) and at the zone-boundary point k = (0, 0, 1) (one valley, 0.12 eV lower). Here k is in the reciprocal axes of the conventional cell. Valleys with a barrier of under 15 meV between them count as one."]}, "run_times": {"this_property": ["r²SCAN+SOC single point with band energies, 5 runs (18 atoms, 3×3×3 k-mesh): from 8 s (bands at 5 k-points) to 35 s (bands at 58 k-points) on 16 vCPUs (Intel Xeon), summing to 81 s.", "Gaussian-process model of a hybrid's correction to the bands, 4 runs: 1 to 2 s each on 4 vCPUs, summing to 7 s.", "HSE06+SOC single point with band energies, 3 runs (18 atoms, 16 k-points, light settings): from 99 s (bands at 16 k-points) to 2.5 min (bands at 20 k-points) on 16 vCPUs (Intel Xeon), summing to 6.4 min.", "BoltzTraP2, band interpolation and Boltzmann transport (18 atoms, 11 bands, 106 irreducible k-points): 4 s on 4 vCPUs (Intel Xeon).", "BoltzTraP2, band interpolation and search for valleys (18 atoms, 11 bands, 106 irreducible k-points): 2 s on 4 vCPUs (Intel Xeon).", "Together these used 2.1 vCPU-hours."]}}